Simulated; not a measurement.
{"formula": "RaPuO4", "space_group": "Pbcm", "property": "magnetic ordering temperature, exchange couplings and magnons", "method": {"name": "r²SCAN+U (U = 1 eV on Pu) fit to collinear orders' energies, with a classical Monte Carlo", "program": "The DFT code and UppASD 6.0.2", "known_error": "Our tests had too few crystals with such spins to give its error."}, "notes": ["These values belong to the calculated collinear order, which may well not be the real one, and another order would have others.", "The couplings are from the energies of collinear orders, with the relaxed crystal held. 20 runs were made, in cells of up to 48 atoms. The k-meshes have 12 to 24 points.", "The Curie–Weiss temperature is much rougher than an ordering temperature, and can have the wrong sign where couplings compete.", "With the same couplings, quantum spins S would have mean-field and Curie–Weiss temperatures (S + 1)/S times as large as these classical ones.", "With a U the couplings and magnons may still be too strong. Classical spins order too low, which can hide that in the temperature.", "The remaining notes are on the crystal's structure and ground state.", "Nearly all the compounds of Ra from which the hull is built are copies of like elements' compounds, so a missing competing phase is likelier than usual.", "With spin–orbit coupling a gap in r²SCAN+U is usually too narrow, so it needn't be nearer the real one than the gap without.", "r²SCAN+U can choose the wrong magnetic order, or give one to a crystal that really has none."], "caution": "Some of these results are doubtful; see the notes after them.", "structure": {"cell": {"a": 5.786, "b": 8.243, "c": 8.34}, "sites": [["Ra", "4d", 0.4716, 0.2013, 0.25], ["Pu", "4a", 0, 0, 0], ["O", "4c", 0.1422, 0.25, 0], ["O", "4d", 0.1114, 0.5216, 0.25], ["O", "8e", 0.2894, 0.5712, 0.5654]], "relaxed_in": "r²SCAN+U (U = 1 eV on Pu)", "starting_structure": "a guess, made by putting other elements into another crystal's structure, with its cell estimated from like compounds, by learned potentials and a fit to DFT's volumes"}, "values": {"curie_temperature_K": null}, "ground_state": {"method": "r²SCAN+U", "program": "dft", "energy_above_hull_meV_per_atom": 0, "magnetic_order": "ferromagnetic", "kind_of_order_is_decided_in_this_method": false}, "notes_on_the_results": {"notes": ["Because of the f moments of Pu, none of the figures below is given as a value.", "They are fitted to E = −Σ J e·e over pairs of unit vectors, so a positive J favours parallel spins. There are 9 couplings, out to 8.3 Å, which take in those of longer bonds. Of the couplings, 5 are too small to tell from none, and taken as none. The fit has no separate term for one bond within that reach, at 8.24 Å, so its coupling is either missing or taken in by others. The fit misses the energies by 0.09 meV per spin, where those energies span 33 meV per spin. The spins are Pu 2.0 μB, by the orders' net moments. Spin–orbit coupling is left out, and the functional describes the f moments of Pu badly, so what follows may be far from the truth.", "The chief couplings in meV, each with the first atom's number of such neighbours: Pu–Pu +6.1 (2 at 4.12 Å), +10.3 (2 at 4.17 Å), +0.29 (2 at 8.24 Å), +0.21 (2 at 8.34 Å).", "All of one atom's couplings add up to: Pu +33.9 meV.", "In the model this order is stable against every small turn, so no spiral, canting or other order lies lower.", "In a classical Monte Carlo (UppASD) it orders at 56 K, against 131 K in mean field. In one direction its order has next to no stiffness, since its layers or chains are hardly coupled or since couplings cancel, and a lone layer or chain of such spins never quite orders. So the Monte Carlo's figure is only an estimate: the temperature at which the order spreads across the finite sample that was simulated, or across one of its layers. Whether and where the real crystal orders would depend on its anisotropy and on quantum fluctuations, which are left out. The Curie–Weiss temperature is +131 K for these classical spins.", "Magnons, by UppASD's linear spin-wave theory without anisotropy: their band is 66 meV wide, and some spins twist almost freely, at least in one direction, so no stiffness is given for the long waves.", "The remaining notes are on the crystal's structure and ground state.", "The ground state's moments on plutonium are the spins alone, without the orbital moments that spin–orbit coupling brings. The real moments on plutonium, and their order, may be quite different, or they may vanish.", "The magnetic order is undecided, since the lowest states are too close to rank with confidence."]}, "run_times": {"this_property": ["r²SCAN+U single point, 4 runs (24 atoms, 24 k-points, spin-polarised): 98 s to 2.9 min each on 4 vCPUs (Intel Xeon), summing to 9.8 min.", "r²SCAN+U single point, 16 runs (48 atoms, spin-polarised): from 60 s to 3.8 min (both of those: 12 k-points) on 16 vCPUs, summing to 37 min.", "UppASD, classical Heisenberg Monte Carlo temperature scan with the model's ground state and spin waves (4 spins and 16 couplings per cell, supercells of some thousands of spins): 46 s on 16 vCPUs (AMD EPYC).", "Together these used 11 vCPU-hours."]}}